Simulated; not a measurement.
{"formula": "Zr3Ir", "space_group": "I-42m", "property": "Bader charges", "method": {"name": "r²SCAN, with Bader's analysis of the density", "program": "our DFT code", "known_error": "In our tests on over 100 crystals, our DFT code's and VASP's mean charges of an element differed by 0.01 e in the median, and by about 0.3 e at most, in perchlorates, where our DFT code's match a calculation with all the electrons."}, "notes": ["Sites are numbered by element in the order of the structure's list, and are given only where an element's atoms differ by 0.05 e or more.", "A Bader charge is not an oxidation state: in a salt it's usually smaller, and in an alloy it also counts how the atoms share the space.", "Our own script averages the atoms' charges, and gives any maximum of the density on a bond between two like atoms of a non-metal or metalloid to those atoms.", "Electrons between the atoms, as in an electride, count as an atom's unless the density has a maximum there.", "The values leave out spin–orbit coupling."], "caution": "The crystal's structure or ground state is in some doubt; see the notes after the results.", "values": {"mean_charges_e": {"Zr": 0.92, "Ir": -2.75}, "charges_of_unlike_sites_e": {"Zr1": 1.22, "Zr2": 0.61, "Zr3": 0.92}, "mean_basin_volumes_Å3": {"Zr": 17.9, "Ir": 29.5}}, "structure": {"cell": {"a": 10.765, "c": 5.739}, "sites": [["Zr", "8f", 0.354, 0, 0], ["Zr", "8i", 0.096, 0.096, 0.2388], ["Zr", "8i", 0.2053, 0.2053, 0.7446], ["Ir", "8g", 0.2922, 0, 0.5]], "relaxed_in": "r²SCAN", "starting_structure": "a measured one from the Crystallography Open Database"}, "ground_state": {"method": "r²SCAN", "program": "our DFT code", "energy_above_hull_meV_per_atom": 1, "magnetic_order": "ferromagnetic"}, "notes_on_the_results": {"notes": ["The remaining notes are on the crystal's structure and ground state.", "Learned potentials relaxed some other structures of this formula and put them higher, and DFT didn't calculate them, so one may still be lower.", "DFT often gives a metal weak moments that the real one lacks, so this one's may not be real."]}, "run_times": {"this_property": ["Our DFT code, r²SCAN single point with Bader charges (16 atoms, 320 k-points, spin-polarised): 73 s on 16 vCPUs (AMD EPYC)."]}}